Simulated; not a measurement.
{"material": "amorphous As₃₁Ge₅Se₆₄", "family": "selector and phase-change alloys", "design": {"base": "Se", "second": "As", "second_percent": 31, "third": "Ge", "third_percent": 5, "fourth": null, "fourth_percent": 0}, "nominal_atomic_percent": {"As": 31.0, "Ge": 5.0, "Se": 64.0}, "method": "One cell of this glass, which learned potentials quenched from the melt and DFT then relaxed. One cell's values scatter about the glass's. The melts were cooled under a load, which was chosen to bring six trial glasses near their measured densities. So fast a quench leaves more disorder than a real glass has, and the composition may really crystallise or unmix. VASP then calculated the cells in r²SCAN+rVV10 at one k-point, without spin. A cell counts as relaxed if no force is over 0.15 eV/Å. A learned potential proposes how the ions follow a strain or a field, and directions in which it slides are pinned. That can leave one cell's modulus a fifth too high. The moduli are Voigt's averages, an upper bound. Neighbours are counted within 0.4 Å of the sum of their covalent radii but not across four-membered rings, and their means are over the atoms. The mean bond length averages each kind of bond's median. The formation energy is from the elements' crystals and molecules, whose runs had their own cutoff and k-meshes, with no correction. The electrons' responses are plain r²SCAN's. The spectrum is of independent electrons on a finer mesh, with the empty bands raised by HSE06's shift. Tauc's line is fitted where α is 100,000 to 400,000 per cm. The index is at 1550 nm, from that spectrum alone. The index leaves out the defects' absorption, below the Tauc gap or under 0.25 eV in r²SCAN. A nearly gapless cell's index can be a fifth from the others'.", "check_against_measurements": {"summary": "Against measurements on chalcogenide films and glasses, this method's mean error, and its root-mean-square error in a change, were: density 3% low and 4% (32 cases, and 1 with no value); Young's modulus 14% low and 20% (32 cases); index 7% high and 11% (18 cases); dielectric constant κ 4% high and 24% (8 cases, and 2 with no value); Tauc gap 22% low and 29% (27 cases). Over amorphous materials of all sorts, they were 1% high and 2% for 50 bond lengths, and 1% high and 13% for 53 coordination numbers. Between like materials the Tauc gap did no better than predicting no change. There were too few cases to judge dielectric constant κ. No formation energy or thermal conductivity was compared.", "properties": {"density": {"bar": "met", "least_change_taken_as_resolved": "10%"}, "Young's modulus": {"bar": "missed, with an error in a change of 20%, against a bar of 13% and 44% for predicting no change", "least_change_taken_as_resolved": "22%"}, "refractive index": {"bar": "missed, with an error in a change of 11%, against a bar of 3.5% and 22% for predicting no change", "least_change_taken_as_resolved": "13%"}, "mean bond length": {"bar": "missed, with an error in a change of 2.7% among films, against a bar of 2% and 22% for predicting no change", "least_change_taken_as_resolved": "4%"}, "mean coordination number": {"bar": "missed, with an error in a change of 13% (15% among films), against a bar of 10% and 69% for predicting no change", "least_change_taken_as_resolved": "17%"}}, "failed": {"Tauc gap, between like materials": "an error in a change of 29%, against a bar of 9% and 24% for predicting no change"}}, "atoms_in_the_cell": {"As": 32, "Ge": 5, "Se": 66}, "density_g_per_cm3": 4.409, "youngs_modulus_gpa": 15.66, "mean_coordination": 2.408, "mean_bond_length_angstrom": 2.415, "formation_energy_ev_per_atom": -0.06, "static_dielectric_constant": 10.997, "refractive_index": 2.772, "tauc_gap_ev": 1.72, "bulk_modulus_gpa": 12.595, "shear_modulus_gpa": 6.057, "electronic_dielectric_constant": 7.454, "hse06_gap_between_levels_at_gamma_ev": 1.684, "failures": [], "structure_from_the_learned_potential": {"cubic_cell_side_angstrom": 14.444, "positions_angstrom": {"As": [[5.717, 0.279, 1.325], [7.61, 4.5, 3.969], [5.151, 14.35, 6.761], [5.767, 7.599, 6.96], [12.331, 3.632, 11.054], [0.035, 11.544, 13.633], [5.979, 11.384, 8.774], [1.468, 8.626, 12.776], [1.861, 5.427, 0.007], [2.545, 13.077, 8.742], [8.834, 0.51, 13.869], [13.041, 10.787, 4.711], [11.974, 1.287, 8.391], [3.864, 3.256, 6.086], [9.309, 1.388, 5.697], [12.499, 7.486, 9.215], [0.953, 0.597, 4.46], [5.006, 12.825, 3.376], [9.847, 12.431, 5.414], [11.462, 7.972, 5.839], [6.953, 11.712, 14.358], [7.959, 3.567, 11.665], [8.236, 7.816, 12.995], [4.039, 8.83, 4.43], [3.832, 1.801, 12.246], [10.856, 10.351, 8.447], [3.951, 3.805, 9.601], [1.228, 0.253, 10.142], [0.317, 2.501, 1.768], [11.698, 14.284, 1.109], [8.068, 5.961, 9.414], [9.558, 7.25, 2.669]], "Ge": [[5.093, 9.394, 1.698], [3.173, 9.638, 8.129], [12.355, 0.213, 11.735], [8.942, 10.715, 11.79], [4.258, 3.567, 1.655]], "Se": [[4.582, 7.962, 9.058], [0.113, 0.368, 6.679], [6.723, 13.66, 8.504], [2.484, 14.204, 12.108], [3.225, 1.386, 4.644], [10.835, 2.816, 6.924], [6.629, 5.434, 7.442], [14.073, 0.362, 0.89], [13.095, 3.965, 0.798], [11.522, 13.148, 13.389], [2.373, 2.99, 7.924], [7.444, 12.511, 12.054], [13.408, 10.424, 1.041], [2.31, 10.67, 13.715], [4.564, 11.065, 6.827], [4.884, 13.006, 14.331], [13.718, 5.516, 11.854], [3.484, 1.381, 1.099], [13.448, 3.125, 8.986], [9.513, 9.73, 13.889], [10.53, 0.967, 10.39], [13.386, 8.416, 4.429], [13.529, 2.122, 12.52], [10.535, 1.863, 0.586], [8.427, 13.46, 1.231], [6.503, 11.048, 2.835], [5.906, 2.192, 6.93], [11.342, 12.431, 7.327], [2.47, 4.97, 2.351], [9.699, 4.59, 13.062], [14.257, 11.686, 2.877], [11.583, 7.119, 1.257], [10.332, 6.191, 4.654], [9.291, 2.769, 3.731], [5.087, 1.767, 10.162], [3.948, 6.505, 13.932], [5.504, 9.4, 13.872], [7.932, 10.811, 7.492], [13.744, 9.644, 12.331], [7.656, 8.919, 10.932], [10.779, 10.814, 3.876], [0.681, 7.476, 0.339], [6.587, 13.665, 4.919], [8.315, 5.35, 1.824], [1.446, 8.736, 6.699], [13.771, 13.249, 10.44], [2.905, 9.768, 2.488], [2.346, 3.519, 11.382], [0.867, 12.63, 7.056], [5.819, 2.963, 3.33], [12.384, 6.202, 7.167], [13.988, 2.5, 4.063], [11.008, 11.182, 10.724], [8.948, 3.726, 9.467], [6.833, 1.829, 14.116], [0.152, 6.547, 9.935], [5.555, 7.491, 3.097], [2.571, 7.151, 5.375], [6.549, 5.496, 11.271], [2.247, 10.962, 9.875], [10.083, 6.588, 11.931], [10.94, 14.419, 4.588], [13.064, 5.754, 2.4], [5.253, 4.558, 14.123], [13.203, 9.65, 8.413], [8.013, 8.463, 7.267]]}}, "structure_relaxed_by_dft": {"cubic_cell_side_angstrom": 14.427, "positions_angstrom": {"As": [[5.864, 0.716, 1.46], [7.647, 4.643, 3.991], [5.203, 14.206, 6.457], [5.767, 7.267, 6.88], [12.403, 3.64, 11.029], [0.122, 11.758, 13.766], [6.536, 11.22, 8.219], [1.438, 8.833, 12.722], [1.748, 5.409, 14.278], [2.71, 12.986, 8.775], [8.823, 0.255, 13.793], [13.015, 10.956, 4.783], [12.028, 1.434, 8.329], [3.922, 3.223, 6.082], [9.355, 1.464, 5.648], [12.268, 7.565, 9.286], [0.941, 0.611, 4.473], [4.873, 12.162, 3.334], [9.795, 12.566, 5.306], [11.455, 8.077, 5.805], [6.991, 11.552, 0.307], [8.417, 3.608, 11.827], [8.186, 7.839, 13.059], [3.923, 8.425, 4.526], [3.844, 1.77, 12.239], [10.52, 10.484, 8.437], [3.936, 3.709, 9.523], [1.318, 0.174, 10.115], [0.295, 2.494, 1.827], [11.721, 14.223, 1.008], [8.164, 6.033, 9.518], [9.66, 7.31, 2.635]], "Ge": [[5.021, 8.962, 1.772], [3.277, 9.513, 8.246], [12.399, 0.236, 11.672], [8.508, 10.857, 11.822], [4.162, 3.763, 1.685]], "Se": [[4.634, 7.718, 9.001], [0.027, 0.079, 6.624], [6.937, 13.572, 8.037], [2.556, 14.114, 12.13], [3.195, 1.481, 4.56], [10.878, 2.916, 6.84], [6.805, 5.235, 7.604], [14.082, 0.378, 0.825], [13.049, 3.946, 0.846], [11.567, 13.064, 13.264], [2.426, 2.756, 7.866], [6.876, 12.467, 12.448], [13.454, 10.634, 1.178], [2.348, 10.773, 13.855], [4.578, 10.929, 6.829], [4.845, 12.88, 0.874], [13.656, 5.567, 11.94], [3.559, 1.519, 1.104], [13.544, 3.227, 8.939], [9.388, 9.94, 13.838], [10.58, 1.093, 10.348], [13.362, 8.589, 4.404], [13.607, 2.111, 12.49], [10.465, 1.773, 0.388], [8.515, 13.388, 1.348], [6.499, 10.438, 3.079], [5.976, 2.034, 6.785], [11.223, 12.483, 7.277], [2.261, 5.052, 2.272], [10.06, 4.819, 13.206], [14.309, 11.883, 3.03], [11.702, 7.162, 1.252], [10.451, 6.22, 4.6], [9.275, 2.875, 3.699], [5.114, 1.7, 10.155], [3.834, 6.505, 13.801], [5.455, 9.305, 13.972], [7.915, 10.438, 6.386], [13.722, 9.932, 12.416], [7.44, 8.905, 11.009], [10.776, 10.925, 3.84], [0.576, 7.493, 0.134], [6.453, 13.66, 4.394], [8.358, 5.404, 1.827], [1.454, 8.79, 6.845], [13.77, 13.229, 10.33], [2.833, 9.436, 2.564], [2.36, 3.471, 11.324], [1.156, 12.486, 6.94], [5.767, 3.166, 3.346], [12.443, 6.376, 7.176], [13.874, 2.458, 4.117], [9.865, 11.999, 10.262], [9.286, 3.908, 9.602], [6.74, 1.6, 13.836], [14.412, 6.757, 10.072], [5.33, 6.997, 3.139], [2.312, 6.966, 5.621], [6.825, 5.424, 11.466], [2.33, 10.887, 9.945], [10.192, 6.84, 12.059], [10.988, 0.075, 4.524], [13.138, 5.776, 2.417], [5.164, 4.592, 14.097], [12.859, 9.823, 8.689], [8.004, 8.199, 7.059]]}}, "run_times": ["melt and quench on a learned NEP in LAMMPS, and an anneal on PET-MAD-S 1.6, 6 runs (97 to 103 atoms): 1,521 to 1,635 s each on 4 vCPUs (AMD EPYC).", "r²SCAN+rVV10 relaxation in VASP, 6 runs (97 to 103 atoms): 594 to 3,934 s each on 16 vCPUs (AMD EPYC).", "r²SCAN response to a field in VASP, 4 runs (97 to 103 atoms): 2,036 to 3,321 s each on 16 vCPUs (AMD EPYC).", "r²SCAN+rVV10 force constants in VASP, 4 runs (97 to 103 atoms): 518 to 1,012 s each on 16 vCPUs (AMD EPYC).", "r²SCAN+rVV10 elastic constants in VASP, 6 runs (97 to 103 atoms): 723 to 3,141 s each on 16 vCPUs (AMD EPYC, Intel Xeon).", "HSE06 levels in VASP, 4 runs (97 to 103 atoms): 224 to 320 s each on 16 vCPUs (AMD EPYC).", "r²SCAN optical spectrum in VASP, 4 runs (97 to 103 atoms): 616 to 1,071 s each on 16 vCPUs (AMD EPYC)."]}